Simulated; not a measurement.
{"formula": "Sr2YTaO6", "space_group": "P2_1/c", "property": "relaxed structure and ground state", "method": {"name": "PBE+D3", "program": "dft", "in_general": "The crystal is relaxed with density functional theory in a plane-wave PAW code, using PBE+D3, with spin. That is PBE, a GGA functional, with the D3(BJ) correction for dispersion forces. DFT starts from a learned potential's guess (PET-MAD or PET-OMat) where that lies near the starting structure, and from the starting structure too where the guess goes far. A few collinear magnetic orders are tried wherever a moment survives, and the relaxation keeps the starting symmetry unless such an order lowers it. All this is at 0 K, for perfectly ordered crystals, without zero-point energy, spin–orbit coupling or a Hubbard U."}, "values": {"volume_Å3_per_atom": 14.09, "density_g_per_cm3": 6.38, "formation_energy_eV_per_atom": -3.267, "band_gap_eV": 3.94, "least_direct_gap_eV": 3.98, "magnetic_order": "none"}, "structure": {"cell": {"a": 5.802, "b": 5.89, "c": 10.067, "beta": 125}, "sites": [["Sr", "4e", 0.2582, 0.0377, 0.7495], ["Y", "2a", 0, 0, 0], ["Ta", "2d", 0.5, 0, 0.5], ["O", "4e", 0.1814, 0.0253, 0.265], ["O", "4e", 0.2669, 0.6965, 0.0422], ["O", "4e", 0.3527, 0.2242, 0.0464]], "relaxed_in": "PBE+D3", "starting_structure": "a measured one from the Crystallography Open Database", "before_relaxation": {"space_group": "P2_1/c", "cell": {"a": 5.812, "b": 5.859, "c": 10.075, "beta": 125.08}, "sites": [["Sr", "4e", 0.2557, 0.0295, 0.7497], ["Y", "2a", 0, 0, 0], ["Ta", "2d", 0.5, 0, 0.5], ["O", "4e", 0.1883, 0.0196, 0.2635], ["O", "4e", 0.2658, 0.6984, 0.0384], ["O", "4e", 0.3441, 0.2259, 0.041]]}}, "measured": ["Measured at 293 K: a = 5.812 Å, b = 5.859 Å, c = 10.075 Å and β = 125.08° (Howard et al., Acta Crystallographica B, 2005; COD 2100266). The relaxed volume is 0.4% larger. In the measured cell, the relaxed fractional coordinates put every atom within 0.06 Å of its measured place."], "notes_on_the_results": {"notes": ["Relaxed Sr₂YTaO₆: space group P2_1/c, 20 atoms in the primitive cell, 14.09 Å³ per atom, 6.38 g/cm³", "Neighbours: Sr has 8 O at 2.50 to 2.93 Å [2 more O at 3.36 Å]. Y has 6 O (4 at 2.24 and 2 at 2.25 Å) [YO₆ octahedron]. Ta has 6 O (4 at 2.00 and 2 at 2.01 Å) [TaO₆ octahedron]. O1 has 1 Ta at 2.00 Å, 1 Y at 2.24 Å and 2 Sr at 2.50 and 2.63 Å. O2 has 1 Ta at 2.00 Å, 1 Y at 2.24 Å and 3 Sr (1 at 2.53, 1 at 2.79 and 1 at 2.92 Å). O3 has 1 Ta at 2.01 Å, 1 Y at 2.25 Å and 3 Sr (1 at 2.53, 1 at 2.78 and 1 at 2.93 Å). The shortest Sr–Y distance is 3.41 Å and Sr–Ta 3.42 Å.", "Formation energy: −3.267 eV per atom, from fcc Sr (space group Fm-3m), hcp Y (space group P6_3/mmc), bcc Ta (space group Im-3m) and O₂ molecules.", "Magnetism: no moments survive from a start with parallel spins.", "Band gap (PBE+D3): 3.94 eV, indirect, from a point near k = (0.17, 0, −0.32) to Γ. At their nearest, the two edges' k-points lie 0.21 Å⁻¹ apart. The least direct gap is 3.98 eV, at Γ. Here k is in the reciprocal axes of the conventional cell."]}, "run_times": {"this_calculation": ["PBE+D3 single point, 2 runs (20 atoms): 18 s (36 k-points, spin-polarised) and 25 s (150 k-points) on 4 vCPUs (Intel Xeon).", "PBE+D3 relaxation (20 atoms, 36 k-points, 5 steps): 18 s on 4 vCPUs (Intel Xeon).", "PBE+D3 single point with band energies, 2 runs (20 atoms, 36 k-points): 8 s (bands at 96 k-points) and 13 s (bands at 61 k-points) on 16 vCPUs.", "s-dftd3, D3 dispersion energies at several volumes (20 atoms): 2 s on 4 vCPUs (AMD EPYC).", "Together these used 9.8 vCPU-minutes."]}}